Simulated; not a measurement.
{"formula": "AgCdInS3", "space_group": "Cm", "property": "point defect", "of": {"defect": "Sr on Ag's site"}, "method": {"name": "HSE06 supercell at one k-point, with the atoms held where r²SCAN+rVV10 left them after a search in PBEsol, and corrected for its size", "program": "VASP 6.6.1, with our DFT code for the band gap and the permittivities, and pydefect 0.10.1 for the correction"}, "notes": ["Charges from +1 to −1 were calculated, in a supercell of 48 atoms whose images lie 10.0 Å apart. There, at one mean-value k-point, away from Γ, VASP relaxed eleven defect structures with PBEsol, and then, with r²SCAN+rVV10, the best at each charge that the defect held. A relaxation stops, often at its first step in the second functional, once it is predicted to gain under 4 meV more in the first or 8 meV in the second, and that gain is counted. One that runs out of steps may have up to 50 meV left. The size correction (after Kumagai and Oba) uses a static permittivity of 9.2 to 10.3 by axis.", "Only the nearest neighbours are listed, so longer bonds may be left out.", "A shallow level's depth isn't the hybrid's own, since the model takes its mass and permittivity from the study in r²SCAN.", "The remaining notes are on the crystal's structure and ground state.", "r²SCAN+rVV10 puts Cu's and Ag's filled d levels too high, so such a compound's gap is typically 0.6 to 1.1 eV too narrow, and can close."], "caution": "Some of these results are doubtful; see the notes after them.", "structure": {"cell": {"a": 13.647, "b": 4.076, "c": 5.87, "beta": 115.59}, "sites": [["Ag", "2a", 0, 0, 0], ["Cd", "2a", 0.3358, 0, 0.3373], ["In", "2a", 0.6627, 0, 0.6511], ["S", "2a", 0.167, 0, 0.9073], ["S", "2a", 0.5004, 0, 0.2547], ["S", "2a", 0.829, 0, 0.5848]], "relaxed_in": "r²SCAN+rVV10", "starting_structure": "a calculated one, made by putting other elements into a structure from the Materials Project or the Crystallography Open Database and relaxing it with the learned potential PET-OMat"}, "values": {"host_band_gap_eV": 1.25, "stable_charges": [1, 0], "transition_levels": [{"charges": "+1/0", "above_valence_band_eV": 1.23, "below_conduction_band_eV": 0.02, "kind": "shallow donor"}]}, "ground_state": {"method": "r²SCAN+rVV10", "program": "our DFT code", "energy_above_hull_meV_per_atom": 20, "magnetic_order": "none"}, "notes_on_the_results": {"notes": ["VASP then ran HSE06 on two of the defect's structures and on the perfect cell, with the atoms held. Those are the states that were stable in r²SCAN or might become so, and the hybrid hasn't tested any other charge. The valence-band top is the perfect cell's highest level, moved by r²SCAN's step from its k-point to the true top, and the gap of 1.3 eV is HSE06's by our DFT code.", "As the Fermi level rises through the gap, the defect's charge goes from +1 to 0. (+1/0) is shallow: no deeper state of its electron was found, and a hydrogen-like model with a calculated band mass of 0.15 free-electron masses binds it by roughly 0.022 eV. No negative state was found to be stable in the gap.", "Counting from the valence-band top, the study from r²SCAN+rVV10's energies, in the same gap, has (+1/0) shallow, about 0.022 eV from the conduction-band bottom by a hydrogen-like model.", "At a charge of +1, it has 4 S at 2.78 to 2.82 Å, where Ag had 4 S at 2.53 to 2.56 Å.", "In HSE06 some of the charge is in a band at a charge of 0, so that state is left out.", "At a charge of −1 the extra electrons spread widely from each of the search's usual starting structures that settled in PBEsol, whose conduction band lies too low. So four distorted starting structures were relaxed again at a k-point where that band lies 0.31 eV higher. The lowest structure that kept those electrons localised was relaxed in r²SCAN+rVV10 at the usual k-point, and kept them there too.", "These further numbers aren't settled. A state at a charge of 0 isn't counted, since some of the charge is in a band. If it is counted, then by HSE06's own states, at +1 and 0, (+1/0) lies 0.87 eV inside the conduction band. The energy of so spread an electron depends on the cell. At its one k-point, the perfect crystal's lowest empty level lies 1.13 eV above the conduction-band bottom, and the electron gains up to 0.11 eV by exchange with itself."], "on_the_method": {"known_error": "Twenty donors' levels were 0.13 eV from measured ones on average, but the eight deeper than 0.1 eV were 0.3 off and the worst 1.2."}}, "run_times": {"this_property": ["Our DFT code, r²SCAN single point, 2 runs (6 atoms): 6 s (64 k-points) and 18 s (243 k-points) on 4 vCPUs (Intel Xeon).", "Our DFT code, r²SCAN single point with band energies, 2 runs (6 atoms, 144 k-points): 10 s (bands at 10 k-points) and 29 s (bands at 283 k-points) on 4 vCPUs (Intel Xeon).", "Our DFT code, HSE06 single point with band energies (6 atoms, 135 k-points, bands at 1 k-point): 2.4 min on 16 vCPUs (Intel Xeon).", "Our DFT code, r²SCAN single point with band energies (6 atoms, 135 k-points, bands at 4 k-points): 5 s on 4 vCPUs (Intel Xeon 6975P-C).", "Our DFT code, r²SCAN DFPT Γ-point phonons, permittivity and Born charges with their ground state (6 atoms, 243 k-points, further k-points of its own for the field's response): 7 s on one H100 GPU.", "pydefect, finite-size charge corrections, 15 runs: 2 to 3 s each on 4 vCPUs, summing to 41 s.", "Its runs, timed or not, include those on the perfect crystal, and the semilocal search for the defect's structures."]}}